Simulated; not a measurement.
{"material": "K(110) on ZrN(110) (rock salt structure)", "family": "metal films on conducting carbides and nitrides", "design": {"metal": "K(110)", "substrate": "ZrN(110)"}, "interface": "K(110) on ZrN(110) (rock salt structure)", "metal_structure": "bcc", "model": "A clean film on a clean face, at 0 K. It is strained to a common cell with at least six of its atoms to a layer, and never to a smaller one or a multiple of that, even where the two lattices match, so it usually meets the face at many different sites. The work of adhesion is the work to part them, or twice the metal's surface energy if that is less. The contact angle follows from it by the Young–Dupré equation.", "method": "r²SCAN+rVV10 with PAW at 450 eV, in the DFT code. The learned potential PET-MAD searched for the face's reconstruction and the film's placing, and DFT relaxed the lowest that it found, with the ceramic's lower half held and the film's outer layers rigid. There is no dipole correction. Each material's crystal and surface energy, and an insulator's band edges, were calculated once beforehand, and aren't among this design's timed runs.", "check_against_measurements": {"summary": "The work of adhesion was compared with published wetting, mostly read at second hand (Samsonov 1980, Xiao 1996, Nicholas 1998, Frage 2002, and others). Nearly all is of liquid drops, whose works were divided by 0.78, the median ratio of the liquids' measured tensions to the calculated surface energies. Only six pairs on these crystals were scored, too few for a verdict. Changes between Ag, Cu, Co and Ni on TiN were 0.89 J/m² off, against 1.68 for predicting none. The one change of substrate was 2.7 J/m² off, against a single doubtful angle for Co on ZrN, so the least change is supported only for a change of metal. On TiN and TiC, Ag, Cu, Co and Sn came out 0.5 to 1.2 J/m² too high. Pairs that reacted in the laboratory or were disputed were left out, though some are allowed here, such as Co on TiC. The angle was not scored, and the height is unchecked. Those six are all on the rock salt structure. Two that were found later, Cu on Mo₂C and Ag on Ti₂SnC, were missed by 0.1 and 0.2 J/m². The second was calculated to wet fully, so its value is just twice silver's surface energy. The other structures are unchecked, as are films of Sb, Bi and compounds.", "properties": {"work of adhesion": {"bar": "missed, with an error in a change of 1.30 J/m² where at most 0.45 was allowed, on 4 independent changes where 8 were needed", "least_change_taken_as_resolved": "1.5 J/m²"}}}, "caution": "Some of these results are doubtful; see the notes after them.", "work_of_adhesion_J_per_m2": 0.26, "work_to_part_J_per_m2": 1.07, "work_to_part_before_sides_relax_J_per_m2": 1.13, "work_to_part_by_PET_MAD_J_per_m2": 0.86, "given_back_as_sides_relax_J_per_m2": {"film": 0.05, "ceramic": 0.01}, "contact_angle_degrees": 0, "metal_surface_energy_J_per_m2": 0.13, "ceramic_surface_energy_mean_of_both_faces_J_per_m2": 3.06, "first_layer_above_highest_ceramic_atom_angstrom": 2.54, "first_layer_to_nearest_ceramic_atom": {"K–Zr": {"least_angstrom": 3.59, "mean_angstrom": 3.63, "film_atoms": 6, "film_atoms_near_the_least": 6, "near_means_within_angstrom": 0.35}, "K–N": {"least_angstrom": 2.76, "mean_angstrom": 2.82, "film_atoms": 6, "film_atoms_near_the_least": 6, "near_means_within_angstrom": 0.35}}, "in_the_top_angstrom_of_a_cell_of_the_bare_face": "1 N and 1 Zr", "area_angstrom2": 118.5, "film_principal_strains": [0.0335, -0.0384], "angle_as_laid_between_film_shortest_in_plane_bond_and_face_shortest_repeat_degrees": 31.2, "k_mesh": [3, 3, 1], "structure_relaxed_by_PET_MAD": {"cell_angstrom": [[-9.71, -4.577, 0.0], [6.473, -9.154, 0.0], [0.0, 0.0, 33.086]], "elements": ["Zr", "Zr", "Zr", "Zr", "Zr", "Zr", "Zr", "Zr", "N", "N", "N", "N", "N", "N", "N", "N", "Zr", "Zr", "Zr", "Zr", "Zr", "Zr", "Zr", "Zr", "N", "N", "N", "N", "N", "N", "N", "N", "Zr", "Zr", "Zr", "Zr", "Zr", "Zr", "Zr", "Zr", "N", "N", "N", "N", "N", "N", "N", "N", "Zr", "Zr", "Zr", "Zr", "Zr", "Zr", "Zr", "Zr", "N", "N", "N", "N", "N", "N", "N", "N", "Zr", "Zr", "Zr", "Zr", "Zr", "Zr", "Zr", "Zr", "N", "N", "N", "N", "N", "N", "N", "N", "Zr", "Zr", "Zr", "Zr", "Zr", "Zr", "Zr", "Zr", "N", "N", "N", "N", "N", "N", "N", "N", "K", "K", "K", "K", "K", "K", "K", "K", "K", "K", "K", "K", "K", "K", "K", "K", "K", "K", "K", "K", "K", "K", "K", "K"], "positions_angstrom": [[1.619, -11.441, 5.529], [-1.617, -6.864, 5.529], [-1.617, -2.287, 5.529], [1.619, -6.864, 5.529], [-8.09, -6.864, 5.529], [-1.617, -11.441, 5.529], [-4.854, -11.441, 5.529], [-4.854, -6.864, 5.529], [-4.854, -4.577, 5.5], [-1.617, -9.154, 5.5], [-1.617, -4.577, 5.5], [1.619, -9.154, 5.5], [1.619, -4.577, 5.5], [-8.091, -4.577, 5.5], [4.856, -9.154, 5.5], [-4.854, -9.154, 5.5], [-6.472, -4.576, 6.931], [-3.235, -9.153, 6.931], [-3.235, -4.576, 6.931], [0.001, -9.153, 6.931], [0.001, -4.576, 6.931], [-3.235, -13.73, 6.931], [3.238, -9.153, 6.931], [-6.472, -9.153, 6.931], [0.001, -11.442, 6.994], [-3.236, -6.865, 6.994], [-3.236, -2.288, 6.994], [0.001, -6.865, 6.994], [0.001, -2.288, 6.994], [-3.236, -11.442, 6.994], [3.237, -6.865, 6.994], [-6.472, -6.865, 6.994], [-4.855, -2.288, 8.634], [-1.618, -6.866, 8.634], [-1.618, -2.288, 8.634], [1.618, -6.866, 8.634], [1.618, -2.288, 8.634], [-1.618, -11.443, 8.634], [4.855, -6.866, 8.634], [-4.855, -6.866, 8.634], [-4.855, -4.577, 8.634], [-1.618, -9.154, 8.634], [-1.618, -4.577, 8.634], [1.618, -9.154, 8.634], [1.618, -4.577, 8.634], [-8.091, -4.577, 8.634], [4.855, -9.154, 8.634], [-4.855, -9.154, 8.634], [-6.477, -4.577, 10.269], [-3.24, -9.154, 10.268], [-3.238, -4.574, 10.276], [-0.001, -9.15, 10.276], [-0.003, -4.577, 10.281], [-0.005, -0.003, 10.276], [3.233, -9.153, 10.281], [3.23, -4.58, 10.278], [0.0, -11.44, 10.261], [-3.236, -6.864, 10.261], [-3.234, -2.286, 10.265], [0.003, -6.864, 10.267], [-0.002, -2.289, 10.266], [-3.238, -11.444, 10.261], [3.234, -6.866, 10.268], [-6.474, -6.866, 10.261], [1.625, -11.437, 11.973], [-1.612, -6.862, 11.976], [-1.621, -2.286, 11.979], [1.617, -6.862, 11.987], [-8.104, -6.863, 11.976], [-1.622, -11.44, 11.969], [-4.87, -11.442, 11.978], [-4.857, -6.861, 11.97], [-4.854, -4.575, 11.949], [-1.617, -9.153, 11.95], [-1.62, -4.576, 11.966], [1.617, -9.152, 11.967], [1.616, -4.578, 11.968], [-8.096, -4.576, 11.95], [4.851, -9.155, 11.967], [-4.861, -9.154, 11.951], [-6.472, -4.558, 13.436], [-3.238, -9.146, 13.434], [-3.242, -4.568, 13.468], [-0.006, -9.153, 13.469], [-0.001, -4.575, 13.489], [-3.233, -13.723, 13.465], [3.233, -9.143, 13.489], [-6.47, -9.122, 13.473], [0.004, -11.452, 13.418], [-3.235, -6.879, 13.414], [-3.236, -2.301, 13.455], [-0.001, -6.87, 13.46], [-0.0, -2.294, 13.452], [-3.237, -11.455, 13.413], [3.238, -6.888, 13.458], [-6.474, -6.886, 13.422], [-8.084, -11.41, 15.965], [-7.41, -6.787, 16.075], [-4.265, -11.432, 16.004], [-2.231, -6.903, 16.017], [-11.329, -6.879, 15.91], [-8.735, -16.031, 16.064], [-10.381, -12.674, 20.175], [-9.384, -8.069, 20.146], [-6.305, -14.141, 19.977], [-5.288, -9.485, 19.964], [-4.206, -5.048, 19.912], [-1.806, -12.594, 20.022], [-7.892, -11.186, 23.838], [-6.813, -6.609, 23.838], [-4.116, -13.474, 23.838], [-3.037, -8.897, 23.838], [-11.668, -8.897, 23.838], [-8.971, -15.763, 23.838], [-10.319, -12.33, 27.586], [-9.24, -7.753, 27.586], [-6.543, -14.619, 27.586], [-5.464, -10.042, 27.586], [-4.386, -5.464, 27.586], [-1.688, -12.33, 27.586]]}, "structure_relaxed_by_DFT": {"cell_angstrom": [[-9.71, -4.577, 0.0], [6.473, -9.154, 0.0], [0.0, 0.0, 33.086]], "elements": ["Zr", "Zr", "Zr", "Zr", "Zr", "Zr", "Zr", "Zr", "N", "N", "N", "N", "N", "N", "N", "N", "Zr", "Zr", "Zr", "Zr", "Zr", "Zr", "Zr", "Zr", "N", "N", "N", "N", "N", "N", "N", "N", "Zr", "Zr", "Zr", "Zr", "Zr", "Zr", "Zr", "Zr", "N", "N", "N", "N", "N", "N", "N", "N", "Zr", "Zr", "Zr", "Zr", "Zr", "Zr", "Zr", "Zr", "N", "N", "N", "N", "N", "N", "N", "N", "Zr", "Zr", "Zr", "Zr", "Zr", "Zr", "Zr", "Zr", "N", "N", "N", "N", "N", "N", "N", "N", "Zr", "Zr", "Zr", "Zr", "Zr", "Zr", "Zr", "Zr", "N", "N", "N", "N", "N", "N", "N", "N", "K", "K", "K", "K", "K", "K", "K", "K", "K", "K", "K", "K", "K", "K", "K", "K", "K", "K", "K", "K", "K", "K", "K", "K"], "positions_angstrom": [[1.619, -11.441, 5.529], [-1.617, -6.864, 5.529], [-1.617, -2.287, 5.529], [1.619, -6.864, 5.529], [-8.09, -6.864, 5.529], [-1.617, -11.441, 5.529], [-4.854, -11.441, 5.529], [-4.854, -6.864, 5.529], [-4.854, -4.577, 5.5], [-1.617, -9.154, 5.5], [-1.617, -4.577, 5.5], [1.619, -9.154, 5.5], [1.619, -4.577, 5.5], [-8.091, -4.577, 5.5], [4.856, -9.154, 5.5], [-4.854, -9.154, 5.5], [-6.472, -4.576, 6.931], [-3.235, -9.153, 6.931], [-3.235, -4.576, 6.931], [0.001, -9.153, 6.931], [0.001, -4.576, 6.931], [-3.235, -13.73, 6.931], [3.238, -9.153, 6.931], [-6.472, -9.153, 6.931], [0.001, -11.442, 6.994], [-3.236, -6.865, 6.994], [-3.236, -2.288, 6.994], [0.001, -6.865, 6.994], [0.001, -2.288, 6.994], [-3.236, -11.442, 6.994], [3.237, -6.865, 6.994], [-6.472, -6.865, 6.994], [-4.855, -2.288, 8.634], [-1.618, -6.866, 8.634], [-1.618, -2.288, 8.634], [1.618, -6.866, 8.634], [1.618, -2.288, 8.634], [-1.618, -11.443, 8.634], [4.855, -6.866, 8.634], [-4.855, -6.866, 8.634], [-4.855, -4.577, 8.634], [-1.618, -9.154, 8.634], [-1.618, -4.577, 8.634], [1.618, -9.154, 8.634], [1.618, -4.577, 8.634], [-8.091, -4.577, 8.634], [4.855, -9.154, 8.634], [-4.855, -9.154, 8.634], [-6.473, -4.578, 10.285], [-3.236, -9.155, 10.285], [-3.236, -4.577, 10.289], [0.001, -9.154, 10.289], [0.0, -4.578, 10.292], [-0.0, -0.001, 10.289], [3.236, -9.155, 10.292], [3.236, -4.579, 10.29], [0.002, -11.442, 10.252], [-3.234, -6.866, 10.253], [-3.234, -2.288, 10.257], [0.003, -6.865, 10.259], [-0.002, -2.29, 10.257], [-3.239, -11.444, 10.253], [3.234, -6.867, 10.258], [-6.475, -6.867, 10.252], [1.625, -11.441, 11.96], [-1.612, -6.864, 11.963], [-1.618, -2.289, 11.964], [1.62, -6.866, 11.971], [-8.096, -6.867, 11.961], [-1.619, -11.443, 11.957], [-4.861, -11.446, 11.963], [-4.853, -6.864, 11.957], [-4.853, -4.576, 11.898], [-1.617, -9.155, 11.897], [-1.618, -4.577, 11.91], [1.619, -9.153, 11.91], [1.62, -4.578, 11.909], [-8.091, -4.577, 11.897], [4.855, -9.156, 11.909], [-4.855, -9.154, 11.897], [-6.472, -4.57, 13.382], [-3.237, -9.154, 13.382], [-3.246, -4.572, 13.403], [-0.008, -9.156, 13.4], [0.001, -4.576, 13.416], [-3.226, -13.736, 13.401], [3.237, -9.155, 13.42], [-6.463, -9.145, 13.402], [0.004, -11.443, 13.395], [-3.234, -6.872, 13.395], [-3.234, -2.292, 13.43], [0.001, -6.864, 13.433], [-0.002, -2.288, 13.427], [-3.239, -11.445, 13.394], [3.237, -6.874, 13.433], [-6.475, -6.869, 13.395], [-8.092, -11.428, 15.885], [-7.258, -6.833, 16.067], [-4.164, -11.443, 15.998], [-2.331, -6.885, 16.011], [-11.308, -6.876, 15.861], [-8.842, -16.012, 16.043], [-10.404, -12.696, 20.026], [-9.426, -8.122, 19.974], [-6.355, -14.175, 19.844], [-5.336, -9.564, 19.888], [-4.23, -5.058, 19.804], [-1.829, -12.656, 19.83], [-7.885, -11.182, 23.783], [-6.806, -6.605, 23.783], [-4.109, -13.471, 23.783], [-3.03, -8.893, 23.783], [-11.661, -8.893, 23.783], [-8.964, -15.759, 23.783], [-10.312, -12.326, 27.532], [-9.233, -7.749, 27.532], [-6.536, -14.615, 27.532], [-5.457, -10.038, 27.532], [-4.378, -5.461, 27.532], [-1.681, -12.326, 27.532]]}, "work_of_adhesion_is_capped": "The calculated work to part is larger than the metal's own work of cohesion, so the work of adhesion is the latter. The work to part is the interface's, and a margin of under about 0.1 J/m² doesn't settle which would break first.", "notes_on_the_results": {"warnings": ["The first layer's atoms have moved sideways against one another by 1.2 Å in rms, so that layer has turned or rearranged under the rest of the film, and the results are for that structure. In PET-MAD this placing takes 0.86 J/m² to part, against a median of 0.86 for all 16."]}, "run_times": ["search of a film's placings with PET-MAD (120 atoms): 45 s on 16 vCPUs (Intel Xeon).", "r²SCAN+rVV10 relaxation of a slab, 5 runs (24 to 120 atoms): 13 to 498 s each on 16 vCPUs (AMD EPYC, Intel Xeon)."]}